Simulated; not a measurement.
{"formula": "Mg2HgS3", "space_group": "Fdd2", "property": "Raman spectrum", "method": {"name": "harmonic modes at Γ, from force constants, Born charges and Raman tensors by perturbation theory in r²SCAN, with Placzek's formula for a powder's areas at 532 nm and 300 K, off resonance", "program": "The DFT code, with our own scripts for the modes, their symmetries and their areas", "known_error": "In our tests on 40 insulators, half of 110 measured Raman lines were met within 1.4%, and nine in ten within 7%; the line of largest area was the one that is measured strongest in 8 of 10 crystals (whose spectra we took from memory), and no efficiency was set against a measured one."}, "notes": ["Strongest means of largest area. Widths aren't calculated, and a narrow line may stand taller.", "Only a few kinds of bond are examined in naming a mode's motion, so it may also stretch others.", "The values leave out spin–orbit coupling.", "The remaining notes are on the crystal's structure and ground state.", "The gap in r²SCAN is typically 20 to 30% too narrow, by our tests."], "caution": "Some of these results are doubtful; see the notes after them.", "values": {"lines_allowed_by_symmetry": 69, "strongest_line_cm-1": 60, "strongest_line_percent_of_area": 32, "strongest_line_efficiency_1e-9_per_cm_per_sr": 390, "total_efficiency_1e-9_per_cm_per_sr": 1200, "lines": [{"frequency_cm-1": 29, "symmetry": "A1", "area_percent_of_strongest": null, "kinetic_energy_and_motion": "Hg 86%"}, {"frequency_cm-1": 31, "symmetry": "B1", "area_percent_of_strongest": null, "kinetic_energy_and_motion": "Hg 92%"}, {"frequency_cm-1": 33, "symmetry": "B2", "area_percent_of_strongest": null, "kinetic_energy_and_motion": "Hg 86%"}, {"frequency_cm-1": 35, "symmetry": "A2", "area_percent_of_strongest": null, "kinetic_energy_and_motion": "Hg 91%"}, {"frequency_cm-1": 43, "symmetry": "A2", "area_percent_of_strongest": null, "kinetic_energy_and_motion": "Hg 91%"}, {"frequency_cm-1": 44, "symmetry": "B1", "area_percent_of_strongest": null, "kinetic_energy_and_motion": "Hg 90%"}, {"frequency_cm-1": 44, "symmetry": "A1", "area_percent_of_strongest": null, "kinetic_energy_and_motion": "Hg 87%"}, {"frequency_cm-1": 45, "symmetry": "B2", "area_percent_of_strongest": null, "kinetic_energy_and_motion": "Hg 80%"}, {"frequency_cm-1": 55, "symmetry": "A2", "area_percent_of_strongest": "<1", "kinetic_energy_and_motion": "Hg 88%"}, {"frequency_cm-1": 60, "symmetry": "A1", "area_percent_of_strongest": 100, "kinetic_energy_and_motion": "Hg 36%, S 36%, Mg 29%"}, {"frequency_cm-1": 69, "symmetry": "B1", "area_percent_of_strongest": 42, "kinetic_energy_and_motion": "S 38%, Hg 31%, Mg 31%"}, {"frequency_cm-1": 72, "symmetry": "B2", "area_percent_of_strongest": 21, "kinetic_energy_and_motion": "S 45%, Mg 35%, Hg 20%"}, {"frequency_cm-1": 78, "symmetry": "B2", "area_percent_of_strongest": 23, "kinetic_energy_and_motion": "S 42%, Mg 34%, Hg 24%"}, {"frequency_cm-1": 96, "symmetry": "A1", "area_percent_of_strongest": 10, "kinetic_energy_and_motion": "S 49%, Mg 44%"}, {"frequency_cm-1": 100, "symmetry": "A2", "area_percent_of_strongest": "<1", "kinetic_energy_and_motion": "S 51%, Mg 48%"}, {"frequency_cm-1": 100, "symmetry": "B1", "area_percent_of_strongest": 2, "kinetic_energy_and_motion": "S 54%, Mg 46%"}, {"frequency_cm-1": 115, "symmetry": "A2", "area_percent_of_strongest": "<1", "kinetic_energy_and_motion": "S 50%, Mg 48%"}, {"frequency_cm-1": 119, "symmetry": "B1", "area_percent_of_strongest": "<1", "kinetic_energy_and_motion": "S 52%, Mg 47%"}, {"frequency_cm-1": 124, "symmetry": "B2", "area_percent_of_strongest": 1, "kinetic_energy_and_motion": "S 51%, Mg 45%"}, {"frequency_cm-1": 136, "symmetry": "B1", "area_percent_of_strongest": 1, "kinetic_energy_and_motion": "S 51%, Mg 46%"}, {"frequency_cm-1": 146, "symmetry": "A1", "area_percent_of_strongest": 3, "kinetic_energy_and_motion": "S 50%, Mg 48%"}, {"frequency_cm-1": 147, "symmetry": "B2", "area_percent_of_strongest": "<1", "kinetic_energy_and_motion": "S 53%, Mg 44%"}, {"frequency_cm-1": 149, "symmetry": "A2", "area_percent_of_strongest": "<1", "kinetic_energy_and_motion": "S 53%, Mg 44%"}, {"frequency_cm-1": 159, "symmetry": "B1", "area_percent_of_strongest": "<1", "kinetic_energy_and_motion": "S 59%, Mg 39%"}, {"frequency_cm-1": 177, "symmetry": "B2", "area_percent_of_strongest": "<1", "kinetic_energy_and_motion": "S 55%, Mg 34%"}, {"frequency_cm-1": 181, "symmetry": "A1", "area_percent_of_strongest": 2, "kinetic_energy_and_motion": "S 66%, Mg 21%; stretches Hg–S"}, {"frequency_cm-1": 192, "symmetry": "B1", "area_percent_of_strongest": "<1", "kinetic_energy_and_motion": "S 64%, Mg 26%; stretches Hg–S"}, {"frequency_cm-1": 201, "symmetry": "A2", "area_percent_of_strongest": 1, "kinetic_energy_and_motion": "S 62%, Mg 29%"}, {"frequency_cm-1": 218, "symmetry": "A1", "area_percent_of_strongest": 3, "kinetic_energy_and_motion": "S 67%, Mg 27%; stretches Hg–S"}, {"frequency_cm-1": 219, "symmetry": "B1", "area_percent_of_strongest": 1, "kinetic_energy_and_motion": "S 83%; stretches Hg–S"}, {"frequency_cm-1": 225, "symmetry": "B2", "area_percent_of_strongest": "<1", "kinetic_energy_and_motion": "S 74%, Mg 20%; stretches Hg–S"}, {"frequency_cm-1": 232, "symmetry": "A2", "area_percent_of_strongest": "<1", "kinetic_energy_and_motion": "S 78%, Mg 15%; stretches Hg–S"}, {"frequency_cm-1": 236, "symmetry": "B2", "area_percent_of_strongest": 3, "kinetic_energy_and_motion": "S 79%, Mg 16%; stretches Hg–S"}, {"frequency_cm-1": 240, "symmetry": "B1", "area_percent_of_strongest": 2, "kinetic_energy_and_motion": "S 84%; stretches Hg–S"}, {"frequency_cm-1": 244, "symmetry": "A2", "area_percent_of_strongest": "<1", "kinetic_energy_and_motion": "S 90%; stretches Hg–S"}, {"frequency_cm-1": 245, "symmetry": "A1", "area_percent_of_strongest": 2, "kinetic_energy_and_motion": "S 81%; stretches Hg–S"}, {"frequency_cm-1": 260, "symmetry": "B2", "area_percent_of_strongest": 1, "kinetic_energy_and_motion": "S 90%; stretches Hg–S"}, {"frequency_cm-1": 262, "symmetry": "A1", "area_percent_of_strongest": 57, "kinetic_energy_and_motion": "S 94%; stretches Hg–S"}, {"frequency_cm-1": 268, "symmetry": "A2", "area_percent_of_strongest": "<1", "kinetic_energy_and_motion": "S 100%; stretches Hg–S"}, {"frequency_cm-1": 270, "symmetry": "B1", "area_percent_of_strongest": 2, "kinetic_energy_and_motion": "S 85%; stretches Hg–S"}, {"frequency_cm-1": 271, "symmetry": "A1", "area_percent_of_strongest": 9, "kinetic_energy_and_motion": "S 97%"}, {"frequency_cm-1": 276, "symmetry": "A1", "area_percent_of_strongest": 3, "kinetic_energy_and_motion": "S 84%, Mg 16%"}, {"frequency_cm-1": 277, "symmetry": "A2", "area_percent_of_strongest": "<1", "kinetic_energy_and_motion": "S 85%"}, {"frequency_cm-1": 278, "symmetry": "B2", "area_percent_of_strongest": "<1", "kinetic_energy_and_motion": "S 87%"}, {"frequency_cm-1": 286, "symmetry": "A2", "area_percent_of_strongest": "<1", "kinetic_energy_and_motion": "S 99%"}, {"frequency_cm-1": 309, "symmetry": "B2", "area_percent_of_strongest": "<1", "kinetic_energy_and_motion": "Mg 77%, S 22%; stretches Mg–S"}, {"frequency_cm-1": 309, "symmetry": "B1", "area_percent_of_strongest": "<1", "kinetic_energy_and_motion": "Mg 74%, S 26%; stretches Mg–S"}, {"frequency_cm-1": 318, "symmetry": "B2", "area_percent_of_strongest": "<1", "kinetic_energy_and_motion": "Mg 67%, S 33%; stretches Mg–S"}, {"frequency_cm-1": 320, "symmetry": "A1", "area_percent_of_strongest": "<1", "kinetic_energy_and_motion": "Mg 63%, S 37%; stretches Mg–S"}, {"frequency_cm-1": 324, "symmetry": "A2", "area_percent_of_strongest": 2, "kinetic_energy_and_motion": "Mg 65%, S 35%; stretches Mg–S"}, {"frequency_cm-1": 327, "symmetry": "A1", "area_percent_of_strongest": 1, "kinetic_energy_and_motion": "Mg 56%, S 43%; stretches Mg–S"}, {"frequency_cm-1": 327, "symmetry": "A2", "area_percent_of_strongest": 2, "kinetic_energy_and_motion": "Mg 64%, S 36%; stretches Mg–S"}, {"frequency_cm-1": 329, "symmetry": "B2", "area_percent_of_strongest": "<1", "kinetic_energy_and_motion": "Mg 67%, S 33%; stretches Mg–S"}, {"frequency_cm-1": 332, "symmetry": "B1", "area_percent_of_strongest": 1, "kinetic_energy_and_motion": "Mg 67%, S 32%; stretches Mg–S"}, {"frequency_cm-1": 337, "symmetry": "B1", "area_percent_of_strongest": "<1", "kinetic_energy_and_motion": "Mg 52%, S 48%; stretches Mg–S"}, {"frequency_cm-1": 338, "symmetry": "A1", "area_percent_of_strongest": 1, "kinetic_energy_and_motion": "Mg 52%, S 48%; stretches Mg–S"}, {"frequency_cm-1": 339, "symmetry": "B2", "area_percent_of_strongest": "<1", "kinetic_energy_and_motion": "Mg 56%, S 44%; stretches Mg–S"}, {"frequency_cm-1": 341, "symmetry": "A2", "area_percent_of_strongest": 1, "kinetic_energy_and_motion": "Mg 53%, S 47%; stretches Mg–S"}, {"frequency_cm-1": 341, "symmetry": "B1", "area_percent_of_strongest": "<1", "kinetic_energy_and_motion": "Mg 54%, S 46%; stretches Mg–S"}, {"frequency_cm-1": 342, "symmetry": "B1", "area_percent_of_strongest": "<1", "kinetic_energy_and_motion": "Mg 56%, S 44%; stretches Mg–S"}, {"frequency_cm-1": 343, "symmetry": "B2", "area_percent_of_strongest": "<1", "kinetic_energy_and_motion": "Mg 55%, S 45%; stretches Mg–S"}, {"frequency_cm-1": 345, "symmetry": "B2", "area_percent_of_strongest": "<1", "kinetic_energy_and_motion": "Mg 52%, S 48%; stretches Mg–S"}, {"frequency_cm-1": 346, "symmetry": "A1", "area_percent_of_strongest": 2, "kinetic_energy_and_motion": "Mg 50%, S 50%; stretches Mg–S"}, {"frequency_cm-1": 347, "symmetry": "A2", "area_percent_of_strongest": "<1", "kinetic_energy_and_motion": "Mg 53%, S 47%; stretches Mg–S"}, {"frequency_cm-1": 349, "symmetry": "B1", "area_percent_of_strongest": "<1", "kinetic_energy_and_motion": "Mg 52%, S 48%; stretches Mg–S"}, {"frequency_cm-1": 351, "symmetry": "A1", "area_percent_of_strongest": "<1", "kinetic_energy_and_motion": "S 50%, Mg 50%; stretches Mg–S"}, {"frequency_cm-1": 351, "symmetry": "B2", "area_percent_of_strongest": "<1", "kinetic_energy_and_motion": "Mg 52%, S 48%; stretches Mg–S"}, {"frequency_cm-1": 371, "symmetry": "A2", "area_percent_of_strongest": "<1", "kinetic_energy_and_motion": "Mg 54%, S 45%; stretches Mg–S"}, {"frequency_cm-1": 379, "symmetry": "B1", "area_percent_of_strongest": "<1", "kinetic_energy_and_motion": "Mg 58%, S 42%; stretches Mg–S"}], "optical_modes_by_where_symmetry_allows_them": {"Raman": "17A2", "Raman and infrared": "16A1 + 18B1 + 18B2"}, "mean_electronic_permittivity": 4.86}, "structure": {"cell": {"a": 8.116, "b": 24.353, "c": 11.504}, "sites": [["Mg", "8a", 0, 0, 0], ["Mg", "8a", 0, 0, 0.4986], ["Mg", "16b", 0.0015, 0.1657, 0.4978], ["Hg", "16b", 0.0004, 0.3312, 0.4989], ["S", "16b", 0, 0.2455, 0.3684], ["S", "16b", 0.0102, 0.0811, 0.875], ["S", "16b", 0.0092, 0.4173, 0.8775]], "relaxed_in": "r²SCAN", "starting_structure": "a calculated one from the Alexandria database"}, "ground_state": {"method": "r²SCAN", "program": "dft", "energy_above_hull_meV_per_atom": 34, "magnetic_order": "none"}, "notes_on_the_results": {"notes": ["Its lines under 50 cm⁻¹ aren't counted among the strongest, in the shares or in the efficiencies. They lie close to the laser's own line, and their areas go nearly as the inverse square of an unsure frequency. As calculated, and in percent of the strongest line above 50 cm⁻¹, those areas are 23 at 29, 18 at 31, under 1 at 33, 1 at 35, under 1 at 43, under 1 at 44, 11 at 44 and 9 at 45 cm⁻¹.", "In the vibration at 60 cm⁻¹, with the largest move of an atom taken as 0.1 Å, the first-order changes of length include −0.03 to +0.03 Å for Hg–S (2.56 to 2.57 Å long).", "For the three strongest lines above 50 cm⁻¹, the sites with at least 15% of the kinetic energy are: Hg (36%), Mg3 (23%) and S3 (21%) in the A1 line at 60 cm⁻¹; S1 (43%) and S3 (38%) in the A1 line at 262 cm⁻¹; Hg (31%) and S1 (30%) in the B1 line at 69 cm⁻¹. An element's sites are numbered in the structure's order.", "With a least direct gap of only 2.20 eV in r²SCAN, the Raman strengths are rough, and in our test a gap of 1.2 eV gave ZnO the wrong strongest line. They grow fast as a gap narrows, so any error in the gap shows in them, and a laser of 2.33 eV that is near the real gap, or above it, gives other strengths, by resonance.", "Polar modes are given at their transverse frequencies, with only the Raman area that is scattered within about 15 cm⁻¹ of those. Their longitudinal and oblique waves scatter at other frequencies, up to 402 cm⁻¹, and are left out of the lines, the total and the shares.", "A separate calculation of its harmonic spectrum, by frozen waves, found no imaginary mode at its own wavevectors."]}, "run_times": {"this_property": ["r²SCAN DFPT Γ-point phonons, permittivity and Born charges with their ground state (24 atoms, 32 k-points, further k-points of its own for the field's response): 3.4 min on 16 vCPUs (AMD EPYC).", "r²SCAN DFPT Raman tensors and χ⁽²⁾ with their ground state (24 atoms, 4×4×4 k-mesh, 6×6×6 k-mesh for the density and further k-points of its own for the field's response): 5.2 min on 16 vCPUs (AMD EPYC).", "Together these used 2.3 vCPU-hours."]}}